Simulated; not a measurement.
{"material": "amorphous SiO₂/largely crystalline HfO₂ with an oxide layer of 50% B and 50% In", "family": "dipole layers between amorphous silica and largely crystalline hafnia", "design": {"dopant": "B", "codopant": "In", "share": 50}, "added_cations_1e14_per_cm2": {"B": 3.63, "In": 3.63}, "method": "Learned potentials made this structure. NEP89 quenched the two films, and PET-MAD relaxed them, and then, with every mass set to 25 u, melted the middle of the stack at 5000 K, held it at 3200 K for 4.5 ps, cooled it to 1400 K in 9 ps and then to 100 K, and relaxed it. r²SCAN at 500 eV (PAW, Γ point, dipole correction) then relaxed it for up to 12 steps, towards 0.12 eV/Å. Atoms tagged 0 stayed where the potentials put them, and those tagged 2 moved as one body. The undoped stacks' and crystalline oxides' values were calculated beforehand in the DFT code, with the same PAW files. A threshold shift is the vacuum step of a blank, which is the same stack with a layer of HfO₂, less this stack's.", "check_against_measurements": "This method missed its check: for six elements, differences between mean shifts were 0.32 V off, where 0.25 was allowed and predicting no change gives 0.44. That supports a large change's direction, and not its size. The other quantities are unchecked. No measured shift was compared for B. No measured shift was compared for In.", "limits": "There is no silicon channel, gate metal or fixed charge, and the layer was put at the interface by hand. The potentials have no explicit long-range electrostatics. PET-MAD's energies favour large dipoles more than r²SCAN's do, so it probably exaggerates differences between layers. The slab's free faces can set its gap. The melt's height is fixed by an assumed volume for each oxide, which the added thickness mostly repeats.", "note": "This is one small glass. Its step scatters from glass to glass by 0.6 to 1.2 V, depending on the layer, so only the mean of many is a prediction. A state's shares are as the DFT code divides it among the atoms, and another division would give other shares.", "zero_of_the_shifts": "The blank only adds HfO₂ to HfO₂, which should shift nothing, yet its vacuum step lies 0.26 ± 0.05 V from that of the stack with no layer, for an unknown cause. So the zero of these shifts is unsure by about that much, and those from the blank were mostly more negative than the measured ones. This layer's mean shift is negative from the blank and positive from the stack with no layer, so the calculation doesn't show which way it moves a threshold.", "threshold_shift_of_all_cells_V": {"mean": -0.071, "standard_error": 0.074, "cells": 126, "mean_from_the_stack_with_no_layer": 0.189}, "r2SCAN": {"vacuum_step_hafnia_less_silica_eV": -2.27, "slab_gap_eV": 4.141, "highest_filled_state_shares": {"Si": 0.02, "O": 0.95, "Hf": 0.01, "B": 0.0, "In": 0.02}, "lowest_empty_state_shares": {"Si": 0.01, "O": 0.57, "Hf": 0.16, "B": 0.03, "In": 0.23}, "threshold_shift_V": 0.577, "largest_force_left_eV_per_angstrom": 0.113, "dopants": {"B": {"effective_coordination_number": 3.02, "oxygen_bond_angstrom": 1.385, "share_of_its_oxygens_on_Si": 0.25, "share_of_its_oxygens_on_Hf": 0.42}, "In": {"effective_coordination_number": 4.84, "oxygen_bond_angstrom": 2.104, "share_of_its_oxygens_on_Si": 0.05, "share_of_its_oxygens_on_Hf": 0.74}}, "Si_O_Si_bridges": 44, "oxygens_on_one_Si": 8, "O_O_bonds": 0}, "structure_from_the_learned_potentials": {"cell_angstrom": [10.5, 10.5, 29.0], "elements": "Si O O O O O Si O O O O O Si Si O Si O O O Si O O O Si O Si Si Si O O Si Si O Si Si Si O O O Si Si O Si O O Si O O O O O Si O Si O O O O Si O Si O Si O O O O O O O O O O O O O O O Hf Hf O O O O O Hf Hf Hf Hf O O O O O O O Hf O Hf Hf O Hf O Hf Hf O O O O O Hf O O O O O O Hf O O O Hf O O Hf Hf O Hf O O Hf O Hf Hf O Hf O O O O O O Hf Hf B In O O O O B O O B In B O O O In O O In O", "tags": "11011111001111111000010010000111011000100000100000101010101000101110011111122212122121211121221121222221222111211212211212111112221221221112221111111111111111111111", "positions_angstrom": [[9.549, 2.485, 11.555], [2.275, 3.636, 11.81], [5.498, 1.942, 7.813], [5.601, 7.556, 11.777], [8.17, 1.76, 11.999], [3.647, 7.806, 9.993], [2.5, 6.843, 9.421], [2.349, 2.77, 14.241], [8.62, 5.064, 6.714], [3.021, 6.167, 8.02], [2.806, 1.131, 12.248], [6.637, 3.081, 13.653], [4.974, 8.488, 10.61], [6.677, 1.78, 12.71], [6.16, 5.802, 13.675], [9.035, 6.368, 13.641], [6.712, 5.176, 11.17], [2.45, 4.68, 5.81], [6.457, 4.384, 8.042], [3.416, 8.642, 6.274], [3.221, 0.674, 7.453], [8.332, 5.8, 9.286], [1.993, 8.897, 7.07], [6.089, 3.212, 6.991], [8.224, 0.787, 15.785], [8.752, 9.887, 7.336], [2.376, 6.126, 6.505], [6.188, 8.374, 7.825], [5.011, 3.895, 5.988], [3.687, 1.522, 9.869], [2.674, 5.175, 11.894], [4.142, 0.975, 11.318], [9.232, 0.253, 6.036], [8.288, 5.341, 10.86], [1.438, 6.478, 14.554], [0.744, 7.982, 7.597], [3.233, 3.182, 7.806], [9.786, 8.64, 7.508], [1.11, 7.636, 9.129], [7.53, 5.58, 7.829], [8.826, 3.444, 6.615], [0.48, 1.343, 7.653], [0.002, 1.269, 6.094], [3.533, 9.895, 5.244], [4.259, 5.3, 11.924], [3.462, 3.5, 6.207], [7.404, 2.807, 6.143], [4.726, 8.61, 7.208], [8.807, 0.345, 8.655], [3.287, 2.171, 5.3], [9.216, 4.946, 14.329], [3.953, 1.818, 8.355], [0.997, 5.263, 15.55], [2.821, 0.724, 5.847], [2.088, 5.775, 10.529], [9.991, 2.781, 5.687], [5.416, 1.902, 11.676], [9.069, 2.975, 8.157], [5.697, 5.968, 12.16], [6.768, 6.92, 7.407], [9.789, 1.638, 8.714], [0.836, 6.633, 6.667], [1.886, 2.39, 12.739], [7.237, 9.408, 7.161], [4.561, 9.92, 11.208], [10.224, 1.833, 10.228], [2.035, 5.962, 13.16], [3.229, 7.18, 5.593], [1.272, 0.677, 5.333], [8.82, 6.404, 12.042], [6.371, 0.358, 13.401], [6.082, 8.6, 9.422], [8.886, 8.883, 20.165], [9.055, 5.306, 20.068], [0.915, 1.844, 19.512], [10.073, 5.35, 23.707], [2.016, 5.356, 23.746], [7.584, 3.608, 21.938], [4.934, 0.044, 19.51], [0.868, 0.1, 23.327], [6.28, 5.74, 19.311], [10.111, 3.599, 21.749], [2.017, 8.849, 23.746], [9.51, 2.334, 17.577], [4.818, 5.362, 23.688], [7.477, 1.952, 17.281], [3.449, 8.854, 22.212], [5.157, 3.854, 19.668], [7.852, 5.289, 18.078], [3.552, 8.873, 19.924], [4.819, 1.861, 23.69], [4.375, 1.934, 19.933], [10.11, 7.102, 21.75], [4.859, 7.106, 21.729], [0.383, 2.169, 15.389], [8.885, 1.737, 20.132], [8.701, 5.357, 22.234], [6.553, 0.532, 18.406], [8.701, 1.858, 22.234], [0.869, 7.102, 23.328], [7.586, 7.109, 21.938], [6.109, 0.11, 23.321], [4.818, 8.859, 23.686], [10.349, 0.13, 19.706], [0.87, 3.601, 23.329], [2.33, 0.102, 21.928], [4.858, 3.605, 21.733], [3.827, 5.381, 20.216], [0.017, 7.274, 13.988], [9.874, 4.718, 17.85], [6.111, 3.608, 23.321], [2.485, 7.154, 15.564], [2.088, 3.339, 16.59], [7.258, 5.359, 23.751], [6.984, 3.422, 18.751], [2.333, 3.605, 21.931], [10.074, 8.858, 23.706], [4.867, 7.07, 19.621], [0.316, 9.214, 15.298], [2.02, 1.851, 23.746], [8.617, 7.184, 18.164], [6.111, 7.109, 23.318], [5.879, 2.464, 16.155], [2.588, 1.116, 15.94], [10.01, 7.17, 19.617], [2.912, 5.383, 16.712], [0.892, 8.865, 19.789], [3.45, 1.854, 22.214], [7.261, 1.861, 23.756], [7.582, 0.111, 21.94], [10.008, 3.216, 19.437], [7.258, 8.861, 23.752], [3.449, 5.357, 22.214], [6.249, 4.374, 15.06], [2.33, 7.104, 21.927], [8.7, 8.86, 22.232], [1.102, 6.722, 18.421], [4.04, 4.121, 18.078], [9.417, 10.154, 18.014], [4.857, 0.108, 21.733], [10.078, 1.851, 23.702], [10.109, 0.098, 21.747], [2.207, 8.319, 18.376], [9.964, 3.914, 16.009], [7.295, 7.319, 15.727], [7.645, 9.8, 14.454], [7.052, 8.6, 16.173], [4.315, 4.724, 15.557], [1.59, 10.051, 17.432], [0.254, 2.265, 12.639], [10.223, 8.768, 14.21], [3.815, 0.303, 17.759], [8.029, 7.323, 14.536], [1.792, 2.418, 15.48], [4.026, 2.48, 16.827], [2.644, 0.306, 17.045], [6.018, 8.727, 19.424], [9.342, 9.307, 13.384], [3.741, 6.991, 17.933], [7.664, 9.087, 18.259], [9.183, 4.024, 11.16], [7.912, 3.927, 16.342], [10.233, 0.419, 16.279], [6.885, 6.18, 16.354]]}, "structure_after_r2SCAN": {"cell_angstrom": [10.5, 10.5, 29.0], "elements": "Si O O O O O Si O O O O O Si Si O Si O O O Si O O O Si O Si Si Si O O Si Si O Si Si Si O O O Si Si O Si O O Si O O O O O Si O Si O O O O Si O Si O Si O O O O O O O O O O O O O O O Hf Hf O O O O O Hf Hf Hf Hf O O O O O O O Hf O Hf Hf O Hf O Hf Hf O O O O O Hf O O O O O O Hf O O O Hf O O Hf Hf O Hf O O Hf O Hf Hf O Hf O O O O O O Hf Hf B In O O O O B O O B In B O O O In O O In O", "tags": "11011111001111111000010010000111011000100000100000101010101000101110011111122212122121211121221121222221222111211212211212111112221221221112221111111111111111111111", "positions_angstrom": [[9.577, 2.425, 11.549], [2.316, 3.528, 11.757], [5.498, 1.942, 7.813], [5.619, 7.478, 11.774], [8.21, 1.667, 11.975], [3.647, 7.748, 10.027], [2.493, 6.813, 9.422], [2.409, 2.675, 14.212], [8.62, 5.064, 6.714], [3.021, 6.167, 8.02], [2.823, 1.038, 12.234], [6.734, 2.979, 13.652], [4.987, 8.422, 10.616], [6.734, 1.675, 12.709], [6.175, 5.704, 13.677], [9.132, 6.265, 13.626], [6.753, 5.11, 11.185], [2.45, 4.68, 5.81], [6.457, 4.384, 8.042], [3.416, 8.642, 6.274], [3.221, 0.674, 7.453], [8.343, 5.774, 9.29], [1.993, 8.897, 7.07], [6.089, 3.212, 6.991], [8.353, 0.637, 15.81], [8.752, 9.887, 7.336], [2.376, 6.126, 6.505], [6.188, 8.374, 7.825], [5.011, 3.895, 5.988], [3.738, 1.487, 9.873], [2.707, 5.069, 11.84], [4.168, 0.905, 11.314], [9.232, 0.253, 6.036], [8.321, 5.287, 10.851], [1.536, 6.355, 14.532], [0.744, 7.982, 7.597], [3.233, 3.182, 7.806], [9.786, 8.64, 7.508], [1.116, 7.624, 9.131], [7.53, 5.58, 7.829], [8.826, 3.444, 6.615], [0.48, 1.343, 7.653], [0.002, 1.269, 6.094], [3.533, 9.895, 5.244], [4.29, 5.21, 11.885], [3.462, 3.5, 6.207], [7.404, 2.807, 6.143], [4.726, 8.61, 7.208], [8.807, 0.345, 8.655], [3.287, 2.171, 5.3], [9.305, 4.845, 14.326], [3.953, 1.818, 8.355], [1.082, 5.18, 15.564], [2.821, 0.724, 5.847], [2.092, 5.71, 10.509], [9.991, 2.781, 5.687], [5.445, 1.811, 11.717], [9.069, 2.975, 8.157], [5.718, 5.89, 12.156], [6.768, 6.92, 7.407], [9.789, 1.638, 8.714], [0.836, 6.633, 6.667], [1.915, 2.305, 12.712], [7.237, 9.408, 7.161], [4.581, 9.851, 11.223], [10.261, 1.802, 10.222], [2.057, 5.794, 13.135], [3.229, 7.18, 5.593], [1.272, 0.677, 5.333], [8.888, 6.33, 12.036], [6.451, 0.262, 13.425], [6.084, 8.564, 9.427], [9.05, 8.751, 20.177], [9.228, 5.178, 20.081], [1.062, 1.715, 19.503], [10.264, 5.214, 23.724], [2.207, 5.219, 23.763], [7.775, 3.471, 21.955], [5.075, -0.082, 19.506], [1.059, -0.036, 23.343], [6.417, 5.606, 19.3], [10.301, 3.463, 21.766], [2.208, 8.713, 23.763], [9.634, 2.211, 17.589], [5.008, 5.225, 23.704], [7.604, 1.833, 17.283], [3.639, 8.718, 22.228], [5.287, 3.715, 19.663], [7.988, 5.162, 18.074], [3.716, 8.735, 19.95], [5.01, 1.725, 23.706], [4.505, 1.796, 19.965], [10.301, 6.965, 21.767], [5.05, 6.97, 21.746], [0.48, 2.032, 15.392], [9.057, 1.594, 20.143], [8.892, 5.221, 22.251], [6.701, 0.416, 18.43], [8.891, 1.721, 22.25], [1.059, 6.966, 23.345], [7.777, 6.973, 21.955], [6.3, -0.027, 23.338], [5.009, 8.723, 23.702], [10.5, 0.006, 19.717], [1.06, 3.465, 23.345], [2.521, -0.035, 21.945], [5.049, 3.468, 21.75], [3.983, 5.248, 20.227], [0.109, 7.165, 13.988], [10.008, 4.592, 17.847], [6.301, 3.472, 23.338], [2.642, 7.008, 15.498], [2.171, 3.243, 16.563], [7.449, 5.223, 23.768], [7.13, 3.294, 18.762], [2.523, 3.468, 21.948], [10.264, 8.722, 23.722], [5.02, 6.936, 19.629], [0.517, 9.12, 15.244], [2.21, 1.715, 23.762], [8.759, 7.053, 18.177], [6.301, 6.973, 23.335], [6.011, 2.362, 16.173], [2.728, 1.013, 15.936], [10.165, 7.039, 19.622], [3.029, 5.289, 16.705], [1.056, 8.74, 19.806], [3.64, 1.718, 22.231], [7.451, 1.724, 23.773], [7.773, -0.025, 21.956], [10.158, 3.087, 19.435], [7.448, 8.724, 23.768], [3.639, 5.22, 22.23], [6.377, 4.271, 15.049], [2.52, 6.968, 21.943], [8.891, 8.724, 22.249], [1.252, 6.62, 18.406], [4.142, 3.973, 18.098], [9.578, 10.007, 18.022], [5.048, -0.029, 21.749], [10.268, 1.715, 23.719], [10.299, -0.038, 21.764], [2.36, 8.218, 18.403], [10.09, 3.796, 16.006], [7.408, 7.205, 15.719], [7.741, 9.697, 14.451], [7.177, 8.48, 16.177], [4.435, 4.577, 15.584], [1.737, 9.929, 17.423], [0.279, 2.21, 12.642], [10.349, 8.662, 14.202], [3.96, 0.168, 17.752], [8.114, 7.209, 14.513], [1.88, 2.318, 15.456], [4.135, 2.392, 16.784], [2.792, 0.182, 17.026], [6.164, 8.594, 19.406], [9.441, 9.208, 13.41], [3.873, 6.862, 17.942], [7.812, 8.958, 18.247], [9.197, 3.96, 11.164], [8.044, 3.804, 16.34], [10.372, 0.269, 16.28], [7.023, 6.061, 16.35]]}, "run_times": ["melt and quench of 2 cells with the learned potential PET-MAD, 64 runs (164 atoms): 2,041 to 6,182 s each on 4 vCPUs (AMD EPYC, Intel Xeon).", "r²SCAN relaxation, 128 runs (164 atoms): 115 to 1,090 s each on 16 vCPUs (AMD EPYC, Intel Xeon).", "HSE06 single point, 4 runs (164 atoms): 442 to 849 s each on 16 vCPUs (AMD EPYC, Intel Xeon)."]}